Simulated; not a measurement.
{"formula": "Mn2GaN", "space_group": "C2/m", "property": "Bader charges", "method": {"name": "r²SCAN, with Bader's analysis of the density", "program": "our DFT code", "known_error": "In our tests on over 100 crystals, our DFT code's and VASP's mean charges of an element differed by 0.01 e in the median, and by about 0.3 e at most, in perchlorates, where our DFT code's match a calculation with all the electrons."}, "notes": ["A Bader charge is not an oxidation state: in a salt it's usually smaller, and in an alloy it also counts how the atoms share the space.", "Our own script averages the atoms' charges, and gives any maximum of the density on a bond between two like atoms of a non-metal or metalloid to those atoms.", "Electrons between the atoms, as in an electride, count as an atom's unless the density has a maximum there.", "The remaining notes are on the crystal's structure and ground state.", "r²SCAN can give a metal moments that are too large, or that the real one lacks, and can choose the wrong order.", "r²SCAN's large moments on Mn made several metals' volumes over 5% too large in our tests."], "values": {"mean_charges_e": {"Mn": 0.95, "Ga": -0.35, "N": -1.55}, "mean_basin_volumes_Å3": {"Mn": 10.4, "Ga": 17.2, "N": 9.9}}, "structure": {"cell": {"a": 5.032, "b": 2.9, "c": 6.801, "beta": 104.99}, "sites": [["Mn", "4i", 0.2333, 0, 0.6734], ["Ga", "2a", 0, 0, 0], ["N", "2d", 0, 0.5, 0.5]], "relaxed_in": "r²SCAN", "starting_structure": "a calculated one from the Alexandria database"}, "ground_state": {"method": "r²SCAN", "program": "our DFT code", "energy_above_hull_meV_per_atom": 37, "magnetic_order": "antiferromagnetic"}, "notes_on_the_results": {"notes": ["The remaining notes are on the crystal's structure and ground state.", "The crystal's structure is within 0.1 Å of space group R-3m.", "The crystal's relaxation began in space group R3m with 4 atoms in the primitive cell, and didn't keep that symmetry."]}, "run_times": {"this_property": ["Our DFT code, r²SCAN single point with Bader charges (8 atoms, 880 k-points, spin-polarised): 37 s on 16 vCPUs (Intel Xeon)."]}}